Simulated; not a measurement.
{"formula": "C14H17N3O3", "space_group": "P-1", "property": "orbital make-up of the electronic states", "method": {"name": "r²SCAN+rVV10, with Löwdin's projections of the states", "program": "our DFT code", "known_error": "In our tests on 61 crystals, our DFT code and VASP agreed within 0.05 eV on a centre and 1 point on a share nine times in ten, but another choice of orbitals often changes a share by 10 to 60% of itself, and typically moves a centre by 0.1 eV, or by 0.3 for an early metal's d and 0.7 for a metal's p."}, "notes": ["Our DFT code projects the states on free atoms' orbitals, made orthogonal by Löwdin's method, and our own script averages over energy, so counts and shares are approximate.", "A shell's centre is the mean energy of the middle 80% of its filled states, over all its element's atoms, and its marks are the means around their 10% and 90% points. Its count includes its share of the bonds, so a formally empty shell has one too.", "Energies are from the valence-band top, and states are counted down to −12 eV. A shell may have gaps between its marks, so its centre is a mean and needn't be a level. Weight in a distant band can pull a mark far out, and the centre too.", "The shares of the highest filled and the lowest empty state are means over any states that are degenerate with them. Those within 0.3 eV can differ, since a flatter band nearby can outweigh that state.", "The rest of the states lies in shells that aren't named, such as most elements' outer s, or in no orbital, as between the atoms."], "caution": "Some of these results are doubtful; see the notes after them.", "structure": {"cell": {"a": 6.99, "b": 9.62, "c": 10.08, "alpha": 68.04, "beta": 78.22, "gamma": 79.71}, "sites": [["C", "2i", -0.0196, 0.3006, 0.4382], ["C", "2i", 0.0605, 0.0247, 0.663], ["C", "2i", 0.1329, 0.9067, 0.3469], ["C", "2i", 0.1032, 0.8837, 0.7829], ["C", "2i", 0.1683, 0.7714, 0.4575], ["C", "2i", 0.1583, 0.282, 0.8736], ["C", "2i", 0.1819, 0.6289, 0.0286], ["C", "2i", 0.1718, 0.2331, 0.4479], ["C", "2i", 0.2113, 0.0972, 0.5583], ["C", "2i", 0.2799, 0.6973, 0.1083], ["C", "2i", 0.3021, 0.6418, 0.8818], ["C", "2i", 0.3156, 0.8606, 0.0197], ["C", "2i", 0.3102, 0.8084, 0.7922], ["C", "2i", 0.4178, 0.8799, 0.8656], ["H", "2i", 0.0514, 0.594, 0.6471], ["H", "2i", 0.1228, 0.1999, 0.8332], ["H", "2i", 0.1223, 0.4236, 0.0655], ["H", "2i", 0.1595, 0.3913, 0.7873], ["H", "2i", 0.1907, 0.6877, 0.2132], ["H", "2i", 0.1759, 0.9336, 0.0166], ["H", "2i", 0.2525, 0.9597, 0.2684], ["H", "2i", 0.2354, 0.5867, 0.8284], ["H", "2i", 0.3042, 0.2458, 0.9049], ["H", "2i", 0.2898, 0.2889, 0.369], ["H", "2i", 0.3627, 0.0485, 0.5646], ["H", "2i", 0.3893, 0.82, 0.6839], ["H", "2i", 0.4041, 0.8993, 0.0738], ["H", "2i", 0.4192, 0.6271, 0.131], ["H", "2i", 0.4249, 0.9998, 0.8026], ["H", "2i", 0.4504, 0.5856, 0.8965], ["H", "2i", 0.4305, 0.175, 0.1332], ["O", "2i", 0.1627, 0.4784, 0.1186], ["O", "2i", 0.4076, 0.6003, 0.5784], ["O", "2i", 0.4958, 0.7461, 0.3583], ["N", "2i", 0.0191, 0.2933, 0.9998], ["N", "2i", 0.0423, 0.1632, 0.1166], ["N", "2i", 0.3716, 0.7007, 0.4652]], "relaxed_in": "r²SCAN+rVV10", "starting_structure": "a measured one from the Crystallography Open Database"}, "values": {"filled_shells": {"C 2p": {"electrons_per_atom": 2.8, "centre_eV": -5.32, "lower_mark_eV": -9.5, "upper_mark_eV": -2.1}, "H 1s": {"electrons_per_atom": 0.7, "centre_eV": -5.74, "lower_mark_eV": -10.1, "upper_mark_eV": -2.9}, "O 2p": {"electrons_per_atom": 4.5, "centre_eV": -4.32, "lower_mark_eV": -9.0, "upper_mark_eV": -1.9}, "N 2p": {"electrons_per_atom": 2.8, "centre_eV": -5.56, "lower_mark_eV": -9.8, "upper_mark_eV": -0.7}}, "shares_within_0.3_eV_of_the_valence_band_top_percent": {"C 2p": 45, "N 2p": 43, "H 1s": 6, "O 2p": 3, "the rest": 3}, "shares_within_0.3_eV_of_the_conduction_band_bottom_percent": {"O 2p": 43, "N 2p": 27, "C 2p": 27, "the rest": 3}, "shares_of_the_highest_filled_state_percent": {"C 2p": 46, "N 2p": 42, "H 1s": 6, "O 2p": 3, "the rest": 3}, "shares_of_the_lowest_empty_state_percent": {"O 2p": 43, "N 2p": 27, "C 2p": 27, "the rest": 3}}, "ground_state": {"method": "r²SCAN+rVV10", "program": "our DFT code", "energy_above_hull_meV_per_atom": 279, "magnetic_order": "none"}, "notes_on_the_results": {"notes": ["What a shell has below the lowest energy that is counted, as in the 2s bands of N, O and F, is left out, so its count can be short. That limit may run through a band here, so the marks and centres of H 1s may depend on it.", "The remaining notes are on the crystal's structure and ground state.", "Its volume ends 8% smaller than in the measured structure from which it began. The calculation leaves out thermal and zero-point expansion.", "In our tests on crystals of molecules, so narrow a gap in r²SCAN+rVV10 was typically 25 to 40% narrower than HSE06's, which may itself be too narrow."]}, "run_times": {"this_property": ["Our DFT code, r²SCAN+rVV10 single point with density of states (74 atoms, 36 k-points, 336-point k-mesh for the density of states): 2.3 min on 16 vCPUs (AMD EPYC)."]}}